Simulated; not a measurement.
{"formula": "Ba4SiP4", "space_group": "P-43n", "property": "relaxed structure and formation energy", "method": {"name": "r²SCAN+rVV10", "program": "dft", "known_error": "On compounds with a large volume per atom in our tests, it missed measured formation enthalpies by 0.06 eV per atom and volumes by 1.7% on average. Its competing phases and elements may have used any of our builds. Put on one zero, their energies agreed within 0.13 meV per atom in nine of ten, but about one magnetic run in fifty ended in another state."}, "notes": ["A learned potential took the relaxation's first steps, and DFT finished it. No distortion of lower symmetry was looked for, except any that an order of spins or orbitals brings, so the crystal may be unstable against one.", "The hull is built from a list of measured and predicted phases of these elements, in the same method. Most of those were relaxed by a learned potential and then loosely by DFT, which in a few left the potential's cell as it was.", "A label such as Ba1 counts that element's sites, in the structure's order.", "The formation energy is relative to bcc Ba, diamond Si and black P (measured enthalpies usually start from red P or else from white P, which lies higher).", "Our list of phases has no other structure of this formula, so none was compared.", "The gap in r²SCAN+rVV10 is typically 20 to 30% too narrow, by our tests."], "values": {"formation_energy_eV_per_atom": -1.208, "energy_above_hull_meV_per_atom": 0, "cohesive_energy_eV_per_atom": 4.31, "band_gap_eV": 1.31, "gap_is_direct": true, "least_direct_gap_eV": 1.31, "density_g_per_cm3": 4.22, "volume_Å3_per_atom": 30.66, "magnetic_order": "none", "dimensions_of_bonding": 3, "is_polar": false, "nearest_neighbours_Å": {"Si–P": 2.29, "Ba–P": 3.28, "Ba–Si": 3.29}, "neighbours": {"Ba1": "1 Si at 3.30 Å and 6 P at 3.33 Å [BaP₆ octahedron, angles 68 to 100°]", "Ba2": "6 P at 3.28 to 3.36 Å and 1 Si at 3.29 Å [BaP₆ octahedron, angles 67 to 101°]", "Si1": "4 P at 2.29 Å and 4 Ba at 3.30 Å [SiP₄ tetrahedron]", "Si2": "4 P at 2.30 Å [SiP₄ tetrahedron, angles 107 to 114°]", "P1": "1 Si at 2.29 Å and 6 Ba (3 at 3.31 and 3 at 3.33 Å)", "P2": "1 Si at 2.30 Å and 6 Ba at 3.28 to 3.36 Å"}, "lowest_mixture_of_other_formulas": [{"formula": "Ba2SiP2", "space_group": "P2_1/c", "share_of_atoms": 0.556, "formation_energy_eV_per_atom": -1.12, "structure_is_by_analogy": true}, {"formula": "Ba5P4", "space_group": "Cmce", "share_of_atoms": 0.25, "formation_energy_eV_per_atom": -1.291, "structure_is_from": "the Materials Project"}, {"formula": "Ba3P4", "space_group": "Fdd2", "share_of_atoms": 0.194, "formation_energy_eV_per_atom": -1.186, "structure_is_from": "the Materials Project"}], "energy_above_that_mixture_meV_per_atom": -32}, "structure": {"cell": {"a": 13.02}, "sites": [["Ba", "8e", 0.1462, 0.1462, 0.1462], ["Ba", "24i", 0.093, 0.3538, 0.8668], ["Si", "2a", 0, 0, 0], ["Si", "6c", 0.25, 0.5, 0], ["P", "8e", 0.3984, 0.3984, 0.3984], ["P", "24i", 0.101, 0.3462, 0.6086]], "relaxed_in": "r²SCAN+rVV10", "before_relaxation": {"source": "a calculated one from the Materials Project", "space_group": "P-43n", "cell": {"a": 13.125}, "sites": [["Ba", "8e", 0.1462, 0.1462, 0.1462], ["Ba", "24i", 0.0931, 0.3539, 0.8668], ["Si", "2a", 0, 0, 0], ["Si", "6c", 0.25, 0.5, 0], ["P", "8e", 0.399, 0.399, 0.399], ["P", "24i", 0.1003, 0.3456, 0.6081]]}}, "notes_on_the_results": {"notes": ["Through its 6 P, each Ba shares a face with 1 Si, edges with 12 Ba, and corners with 6 Ba (Ba–P–Ba 158 to 162°) and 3 Si. Through its 4 P, each Si shares faces with 4 Ba, and corners with 12 Ba.", "The relaxed crystal is itself among the listed phases, one from the Materials Project, and the Materials Project or the COD lists a sample in its space group.", "No moments survive from a start with parallel spins.", "The band gap is direct, at Γ."]}, "run_times": {"relaxation_and_ground_state": ["The learned potential PET-MAD, first guess at the structure, which DFT may not use (72 atoms): 12 s on 4 vCPUs (Intel Xeon).", "r²SCAN+rVV10 single point, 2 runs (72 atoms): 22 s (4 k-points, spin-polarised) and 35 s (3×3×3 k-mesh) on 16 vCPUs.", "r²SCAN+rVV10 relaxation (72 atoms, 4 k-points, 4 steps): 33 s on 16 vCPUs (Intel Xeon).", "r²SCAN+rVV10 single point with band energies, 2 runs (72 atoms, 4 k-points): 25 s (bands at 2 k-points) and 27 s (bands at 6 k-points) on 16 vCPUs (AMD EPYC).", "Together these used 39 vCPU-minutes."]}}